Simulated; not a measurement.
{"title": "The residual resistivity of Al3Nb (D022) with O between the sites, 3.1 for each 100 of all its sites", "composition, at.%": {"Al": 72.7, "Nb": 24.2, "O": 3.0}, "the perfect crystal": "Al3Nb (D022), I4/mmm (139)", "series": ["The residual resistivity of Al3Nb (D022) with O between the sites", "The residual resistivity of Al3Nb (D022) with defects, about 3 for each 100 of all the crystal's sites", "The residual resistivity of conductors with O between the sites, about 3 for each 100 of all the crystal's sites"], "method": "The Kubo–Greenwood formula, summed by our own script on the levels and velocities of plane-wave PAW DFT in VASP 6.6.1, in r²SCAN, PBEsol and LDA, all on structures that PBEsol relaxed at 520 eV on 2×2×2 k-points. Each method has one self-consistent run on each cell, on 8 other inequivalent k-points, at 400 eV, with a Gaussian smearing of 0.1 eV and the PBE PAW datasets O, Al and Nb_pv. The runs have no spin, and no moments were tried. A periodic cell conducts perfectly by itself, so each one's conductivity, as a mean over directions, was summed with an added scattering rate η of 0.1 to 0.5 eV (a Lorentzian's half width), and fitted to 1/(ρ + aη) + cη. The result is the cells' mean ρ, and the extrapolation is our own. The atoms are at rest, so it leaves out phonons, as well as grain boundaries, surfaces, spin–orbit coupling and localisation beyond the cell.", "structures found by": "Three supercells of different shapes each had 144 Al and 48 Nb sites. In each, 6 O atoms were put at random, but at least 2.45 Å apart, on images of one place. That place is the lowest that the learned potential PET-MAD found for a lone one, by relaxing it from 7 holes and points between neighbours. Each cell was shaken and relaxed on PET-MAD, and PBEsol then relaxed its atoms and its cell. The disorder is frozen in, and wasn't annealed. We didn't calculate whether the crystal would hold so much, or would hold it in this form, so a real film may instead have other defects, clusters or a second phase.", "our tests": "We compared about 680 of our results with about 3 defects for each 100 sites, in PBEsol, with the dilute limit by another method and program, which they needn't match exactly. In hosts with ample carriers, about 530 defects with no spin gave a median of 0.99 times that limit, with four fifths between 0.78 and 1.22 times, and all between 0.3 and 2.5. Another 70 weak scatterers, whose limit is under 5 µΩ·cm, gave 0.8 to 2.3 times, and 34 that were run with spin 0.2 to 1.9. In semimetals and other hosts with few carriers, 46 gave 0.1 to 3.3 times. That leaves out the cases that we call unresolved and ten whose guests lay in another place, and no larger amount was compared. The functionals share these errors, so their spread is no bound on them.", "lab check": "This method narrowly passed its lab check on crystals. r²SCAN (or PBEsol, for three with moments) was off by a factor of 1.32 on average, where our limit for passing is 1.35, against the measured residual resistivities of 21 crystals with 2 to 26% of vacancies or solutes. It gave 0.6 to 1.3 times the measured value, but 3.5 times for one nitride whose perfect crystal is unstable. It put in the right order all ten pairs that differ only in amount, and whose measured values differ by over 20%. None had interstitials or exchanged atoms, and none was of NiAl, TiN, Ru, Mo, Rh or Ir.", "doubts": ["The perfect crystal should give zero, but gives 37 µΩ·cm in r²SCAN, 58 µΩ·cm in PBEsol and 57 µΩ·cm in LDA, as the fit can take low transitions between a crystal's own bands for scattering. This value may be too high by about as much.", "Some of these results are doubtful; see the notes after them."], "the methods' range, as % of their mean": 17, "the first cell": {"vectors, Å": [[-7.664, 7.662, -8.67], [3.829, 11.493, 8.672], [11.498, 3.829, -8.674]], "atoms, Å": [["O", -1.91, 13.42, -6.27], ["O", -3.82, 7.67, -6.68], ["O", 3.84, 15.34, -6.73], ["O", 9.58, 13.42, 2.34], ["O", 9.44, 9.64, -2.4], ["O", 3.81, 11.48, 1.96], ["Al", 3.82, 11.5, -12.97], ["Al", -5.8, 7.66, -6.42], ["Al", 11.5, 5.75, -6.52], ["Al", -1.91, 9.57, -8.71], ["Al", 0.0, 9.58, -10.81], ["Al", -1.91, 11.48, -10.83], ["Al", -3.83, 7.67, -4.23], ["Al", -1.86, 7.67, -6.43], ["Al", -3.85, 9.64, -6.41], ["Al", 9.59, 9.58, -8.7], ["Al", 0.01, 5.75, -2.17], ["Al", -1.91, 7.67, -2.15], ["Al", 0.01, 7.67, -4.3], ["Al", 1.9, 7.66, -6.49], ["Al", 0.01, 9.59, -6.5], ["Al", 1.91, 9.57, -8.67], ["Al", 3.82, 9.58, -10.83], ["Al", 1.92, 11.5, -10.84], ["Al", 11.5, 7.67, -4.38], ["Al", 1.91, 3.83, 2.16], ["Al", 11.51, 9.58, -6.56], ["Al", 1.91, 5.75, -0.04], ["Al", 3.82, 5.74, -2.19], ["Al", 1.92, 7.67, -2.18], ["Al", 3.84, 7.66, -4.36], ["Al", 5.75, 7.65, -6.54], ["Al", 3.84, 9.58, -6.51], ["Al", 5.75, 9.58, -8.68], ["Al", 7.66, 9.57, -10.83], ["Al", 5.74, 11.49, -10.83], ["Al", -3.84, 11.5, -4.27], ["Al", -1.91, 11.44, -6.58], ["Al", 3.77, 5.75, 2.12], ["Al", 5.75, 5.74, -0.11], ["Al", 7.66, 5.75, -2.2], ["Al", 5.75, 7.64, -2.21], ["Al", 7.66, 7.65, -4.4], ["Al", 9.59, 7.67, -6.56], ["Al", 7.68, 9.57, -6.56], ["Al", 1.93, 13.4, -8.72], ["Al", 3.84, 13.4, -10.88], ["Al", 1.94, 15.29, -10.84], ["Al", -1.91, 9.58, 0.01], ["Al", 0.01, 9.58, -2.16], ["Al", -1.91, 11.5, -2.11], ["Al", 0.01, 11.49, -4.29], ["Al", 1.91, 11.47, -6.51], ["Al", 0.06, 13.4, -6.59], ["Al", 11.5, 11.48, -4.37], ["Al", 1.9, 7.67, 2.15], ["Al", 0.0, 9.57, 2.16], ["Al", 1.91, 9.57, -0.04], ["Al", 3.84, 9.58, -2.2], ["Al", 1.92, 11.49, -2.19], ["Al", 3.83, 11.48, -4.33], ["Al", 5.76, 11.49, -6.53], ["Al", 3.82, 13.36, -6.46], ["Al", 5.75, 13.4, -8.7], ["Al", 7.67, 13.41, -10.82], ["Al", 5.75, 15.31, -10.87], ["Al", 5.77, 17.24, -8.67], ["Al", -3.83, 13.4, -2.11], ["Al", 5.76, 19.15, -10.84], ["Al", -3.84, 15.31, -4.27], ["Al", 5.75, 7.7, 2.1], ["Al", 3.82, 9.51, 2.25], ["Al", 5.73, 9.58, -0.03], ["Al", 7.56, 9.58, -2.13], ["Al", 5.73, 11.51, -2.22], ["Al", 7.65, 11.49, -4.41], ["Al", 9.59, 11.48, -6.55], ["Al", 7.67, 13.4, -6.52], ["Al", -0.01, 15.33, -4.26], ["Al", 1.86, 15.33, -6.42], ["Al", -0.01, 17.23, -6.49], ["Al", 9.57, 9.57, 0.0], ["Al", 3.89, 17.22, -10.84], ["Al", 9.57, 11.55, -2.13], ["Al", -1.91, 13.41, 0.04], ["Al", -0.01, 13.41, -2.12], ["Al", -1.92, 15.31, -2.11], ["Al", 11.49, 15.31, -4.29], ["Al", 1.85, 11.5, 2.25], ["Al", 0.0, 13.43, 2.2], ["Al", 1.9, 13.42, -0.01], ["Al", 3.81, 13.4, -2.19], ["Al", 1.91, 15.33, -2.14], ["Al", 3.83, 15.32, -4.23], ["Al", 5.81, 15.31, -6.43], ["Al", 3.84, 17.3, -6.4], ["Al", 5.76, 21.07, -8.69], ["Al", -3.82, 17.23, -2.14], ["Al", 13.42, 15.32, -2.15], ["Al", 3.84, 11.48, 4.45], ["Al", 5.78, 11.47, 2.23], ["Al", 3.84, 13.46, 2.23], ["Al", 5.73, 13.42, -0.06], ["Al", 7.65, 13.4, -2.19], ["Al", 5.74, 15.33, -2.16], ["Al", 7.67, 15.32, -4.3], ["Al", 9.59, 15.31, -6.47], ["Al", 7.67, 17.24, -6.49], ["Al", -1.92, 17.23, 0.0], ["Al", 0.0, 17.24, -2.16], ["Al", -1.91, 19.15, -2.17], ["Al", 0.0, 19.15, -4.28], ["Al", 9.56, 11.44, 2.12], ["Al", 7.59, 13.42, 2.09], ["Al", 9.57, 13.42, -0.05], ["Al", 11.51, 13.4, -2.18], ["Al", 9.58, 15.31, -2.17], ["Al", 3.83, 19.16, -4.26], ["Al", 5.77, 19.14, -6.49], ["Al", 3.9, 21.06, -6.55], ["Al", 7.67, 7.65, -12.96], ["Al", 1.92, 15.32, 2.18], ["Al", -3.83, 5.7, -6.42], ["Al", 1.92, 17.24, 0.0], ["Al", 3.82, 17.24, -2.14], ["Al", 1.91, 19.16, -2.16], ["Al", 9.59, 5.74, -8.68], ["Al", 0.01, 1.92, -2.16], ["Al", -1.91, 3.83, -2.16], ["Al", 0.01, 3.84, -4.3], ["Al", 5.75, 15.34, 2.17], ["Al", 0.0, 5.73, -6.49], ["Al", 1.91, 5.75, -8.66], ["Al", 7.66, 17.24, -2.16], ["Al", 1.91, 7.67, -10.82], ["Al", 7.66, 19.16, -4.31], ["Al", 9.56, 19.16, -6.48], ["Al", 7.65, 21.06, -6.5], ["Al", 1.92, 1.91, -0.03], ["Al", -3.82, 9.57, -10.84], ["Al", 1.92, 3.83, -2.17], ["Al", 3.83, 3.83, -4.31], ["Al", 5.75, 3.9, -6.58], ["Al", 3.82, 5.76, -6.51], ["Al", 5.75, 5.75, -8.71], ["Al", 11.49, 17.24, -2.17], ["Al", 5.74, 7.66, -10.84], ["Al", 0.01, 11.5, -12.99], ["Al", 1.93, 11.51, -15.16], ["Al", 7.69, 5.74, -6.53], ["Nb", -7.65, 7.66, -8.65], ["Nb", -1.9, 9.59, -12.83], ["Nb", -3.84, 7.65, -8.85], ["Nb", -1.91, 5.75, -4.32], ["Nb", -0.01, 7.65, -8.63], ["Nb", 1.9, 9.58, -13.01], ["Nb", 0.01, 3.82, -0.03], ["Nb", 1.92, 5.75, -4.34], ["Nb", 3.82, 7.66, -8.68], ["Nb", 5.74, 9.57, -13.0], ["Nb", -3.84, 11.49, -8.64], ["Nb", 5.75, 5.73, -4.36], ["Nb", 7.66, 7.65, -8.71], ["Nb", 9.57, 5.76, -4.36], ["Nb", -1.91, 9.61, -4.33], ["Nb", 0.01, 11.49, -8.66], ["Nb", 0.01, 7.68, -0.03], ["Nb", 1.92, 9.57, -4.35], ["Nb", 3.83, 11.5, -8.67], ["Nb", 5.75, 13.41, -13.02], ["Nb", 1.93, 5.76, 4.31], ["Nb", 3.83, 7.67, 0.0], ["Nb", 5.78, 9.56, -4.36], ["Nb", 7.66, 11.5, -8.7], ["Nb", 0.01, 15.32, -8.67], ["Nb", 9.59, 9.58, -4.57], ["Nb", -1.92, 13.41, -4.11], ["Nb", 0.02, 11.49, 0.05], ["Nb", 1.89, 13.42, -4.36], ["Nb", 3.84, 15.32, -8.9], ["Nb", 1.91, 9.57, 4.35], ["Nb", 3.82, 11.5, -0.21], ["Nb", 5.75, 13.41, -4.36], ["Nb", 7.65, 15.31, -8.62], ["Nb", -1.92, 17.21, -4.35], ["Nb", 7.62, 11.5, 0.01], ["Nb", 9.58, 13.38, -4.32], ["Nb", 3.84, 19.13, -8.66], ["Nb", 0.01, 15.35, 0.05], ["Nb", 1.92, 17.25, -4.35], ["Nb", 1.92, 13.41, 4.35], ["Nb", 3.82, 15.31, 0.02], ["Nb", 5.75, 17.24, -4.31], ["Nb", 7.66, 19.16, -8.63], ["Nb", 5.76, 13.41, 4.3], ["Nb", 7.65, 15.33, -0.01], ["Nb", 9.58, 17.23, -4.32], ["Nb", 11.51, 15.32, 0.0]]}, "notes_on_the_results": {"doubts": ["In PBEsol and LDA the cells differ so much that the value is over 15% unsure.", "In r²SCAN, PBEsol and LDA a higher range of η moves the value by over 20%.", "In r²SCAN, PBEsol and LDA the cells have so few levels near the Fermi level that the extrapolation is doubtful.", "The perfect crystal has few or slow carriers, which so few k-points sample poorly, so with few or weak defects the value may be off severalfold."]}, "run_times": ["relaxations with the learned potential PET-MAD, and not DFT, 5 runs (57 to 198 atoms): 23 to 66 s each on 4 vCPUs (AMD EPYC, Intel Xeon).", "PBEsol relaxation, in VASP, 4 runs (192 to 198 atoms): 574 to 2,622 s each on 32 vCPUs (AMD EPYC, Intel Xeon).", "r²SCAN single point with optical matrix elements, in VASP, 6 runs (192 to 198 atoms): 1,005 to 2,268 s each on 32 vCPUs (AMD EPYC, Intel Xeon).", "PBEsol single point with optical matrix elements, in VASP, 6 runs (192 to 198 atoms): 818 to 1,520 s each on 32 vCPUs (AMD EPYC, Intel Xeon).", "LDA single point with optical matrix elements, in VASP, 6 runs (192 to 198 atoms): 803 to 1,532 s each on 32 vCPUs (AMD EPYC, Intel Xeon)."]}